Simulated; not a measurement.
{"formula": "CrAlP", "space_group": "I4mm", "property": "band gap", "method": {"name": "HSE06, without phonons or spin–orbit coupling, but for the values that name the coupling", "program": "dft", "known_error": "In our tests on eight compounds of Cr, Fe, Co or Ni without moments, HSE06's gap was always wider than the measured one, by 0.5 to 2.3 eV, about as much as it lay above plain r²SCAN's."}, "notes": ["HSE06's band edges were sought on its k-mesh, at points where the ground state's bands lie at or near their edges, and where its own levels pointed to a narrower gap. So a place that symmetry doesn't fix is usually taken from those bands, and is only rough.", "Coordinates of k are in the reciprocal axes of the conventional cell.", "The remaining notes are on the crystal's structure and ground state.", "r²SCAN puts the magnetic metals Cr, Fe and Co too low in energy beside many of their compounds, so one that has been made can seem unstable, most of all where that element is among its competing phases."], "structure": {"cell": {"a": 3.032, "c": 7.942}, "sites": [["Cr", "2a", 0, 0, 0], ["Al", "2a", 0, 0, 0.3156], ["P", "2a", 0, 0, 0.6308]], "relaxed_in": "r²SCAN", "starting_structure": "a calculated one from the Alexandria database"}, "values": {"band_gap_eV": 0.59, "gap_type": "indirect", "valence_top_at": "zone-boundary point k = (0, 0, 1)", "conduction_bottom_at": "near k = (0.17, 0, 1)", "least_direct_gap_eV": 0.99, "least_direct_gap_at": "near k = (0.11, 0, 1)", "band_gap_with_spin_orbit_eV": 0.57}, "ground_state": {"method": "r²SCAN", "program": "dft", "energy_above_hull_meV_per_atom": 208, "band_gap_eV": 0.14, "magnetic_order": "none"}, "notes_on_the_results": {"notes": ["The gap with spin–orbit coupling is HSE06's, less the 0.02 eV that the coupling takes from the gap in r²SCAN on this structure."]}, "run_times": {"this_property": ["HSE06 single point with band energies, 3 runs (3 atoms, 512 k-points): from 10 s (bands at 4 k-points) to 12 s (bands at 7 k-points) on 16 vCPUs (AMD EPYC), summing to 32 s.", "r²SCAN+SOC single point with band energies (3 atoms, 400 k-points, with a search for the band edges over many further k-points): 10 s on 4 vCPUs (AMD EPYC).", "Together these used 9.2 vCPU-minutes.", "Of these, the runs added for a study of the band edges with spin–orbit coupling (methods run: r²SCAN+SOC) used 40 vCPU-seconds.", "A calculation may also rest on runs that weren't added for it."]}}